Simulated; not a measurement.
{"formula": "V3Ru3Si2", "space_group": "R3m", "property": "magnetocrystalline anisotropy and orbital moments", "method": {"name": "r²SCAN with spin–orbit coupling, in the projected form, by second variation, summed by tetrahedra", "program": "dft", "known_error": "On 20 ferromagnetic metals in our tests, given their measured structures and orders, it had the measured easy direction for 16 and the anisotropy constant within a factor of two for 10, but another order can reverse its sign. r²SCAN has no unique form for spins that can tilt. On 60 random magnets with small cells, in the DFT code but with smearing, older PAW data and coarser k-meshes, the spin–orbit part in its multicollinear form, which we trust less, differed from the projected form's by a median of 21%, and had the other sign for 6. In the projected form, second variation came within 10% of self-consistent runs for 56 of the 58 of those that had both."}, "notes": ["The anisotropy is for 0 K, and includes the dipolar energy. We haven't tested the orbital moments against measurements.", "An element's sites are numbered as they come in the structure.", "The remaining notes are on the crystal's structure and ground state.", "r²SCAN can give a metal moments that are too large, or that the real one lacks, and can choose the wrong order."], "values": {"anisotropy_constant_MJ_per_m3": 0.11, "anisotropy_energy_meV_per_magnetic_atom": 0.07, "easy_axis": "c", "direction_is_clear_of_the_k_point_error": true, "spin_magnetisation_T": 0.12, "orbital_moments_μB": {"spins along c": {"V1": 0.0, "V2": 0.008, "V3": -0.007, "Ru1": 0.008, "Ru2": 0.007, "Ru3": 0.012}, "spins along a": {"V1": -0.006, "V2": 0.007, "V3": -0.002, "Ru1": 0.007, "Ru2": 0.004, "Ru3": 0.013}}}, "structure": {"cell": {"a": 4.167, "c": 20.428}, "sites": [["V", "3a", 0, 0, 0], ["V", "3a", 0, 0, 0.1209], ["V", "3a", 0, 0, 0.4968], ["Ru", "3a", 0, 0, 0.3712], ["Ru", "3a", 0, 0, 0.6222], ["Ru", "3a", 0, 0, 0.8718], ["Si", "3a", 0, 0, 0.2464], ["Si", "3a", 0, 0, 0.7472]], "relaxed_in": "r²SCAN", "starting_structure": "a calculated one from the Alexandria database"}, "ground_state": {"method": "r²SCAN", "program": "dft", "energy_above_hull_meV_per_atom": 14, "magnetic_order": "ferrimagnetic"}, "notes_on_the_results": {"notes": ["Spin–orbit coupling is added to the collinear state by second variation. In r²SCAN the spin moments within atomic spheres are V1 −0.34, V2 1.16, V3 −0.42, Ru1 0.16, Ru3 0.23 μB. The magnetic atoms are taken to be those of V2.", "The easy axis is c. Spins at right angles to it, along a, cost 0.070 meV per magnetic atom more, so K = 0.110 MJ/m³, to within about 0.007 from the k-points and how they are summed.", "In meV per magnetic atom, the energy along a less that along c is made of +0.066 from spin–orbit coupling in second variation with smearing, +0.008 from removing the smearing and −0.004 from the dipolar fields between the atoms (without a sample's shape). Half the change in each element's spin–orbit energy is V −0.030, Ru +0.094, Si +0.001. That splits what two elements cause together equally between them, and would add up to the first part if second order were exact.", "Orbital moments are means over a site's atoms, projected on orthogonalised (Löwdin) atomic orbitals, in second variation, and positive where parallel to the atom's spin.", "The anisotropy field 2|K|/M would be 2.38 T and the hardness 3.20, but no field, magnetic hardness or energy product is given as a value where μ₀M is under 0.2 T.", "The dipolar part is summed over the spin density of the run without spin–orbit coupling. It leaves out each atom's field on itself, taking an atom to be all the points that lie nearest to it.", "In its projected form, r²SCAN sees the spin density only along the direction that is being tested, so a tilt of the spins away from that direction has no exchange field.", "The finest k-mesh has 3,136 points. The directions' energies are summed on it by tetrahedra, which have no smearing but converge more slowly with the k-mesh. The density, the spin and orbital moments and the elements' shares have a Gaussian smearing of 0.1 eV. The PAW data and the cutoff, of 495 eV, are the defaults of the DFT code."]}, "run_times": {"this_property": ["r²SCAN single point (8 atoms, 392 k-points, spin-polarised): 18 s on 4 vCPUs (Intel Xeon).", "NumPy and SciPy, dipolar sum over the spin density: 3 s on 4 vCPUs (Intel Xeon).", "r²SCAN single point with force-theorem magnetic anisotropy, continued from the converged state, 2 runs (8 atoms, 392 k-points, spin-polarised): 34 s and 2.2 min (3,136-point k-mesh for the non-self-consistent bands) on 4 vCPUs (Intel Xeon).", "Together these used 12 vCPU-minutes."]}}